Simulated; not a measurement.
{"formula": "Ba5PbI4", "space_group": "I4/m", "property": "relaxed structure and formation energy", "method": {"name": "r²SCAN+rVV10", "program": "dft"}, "notes": ["A learned potential took the relaxation's first steps, and DFT finished it. No distortion of lower symmetry was looked for, except any that an order of spins or orbitals brings, so the crystal may be unstable against one.", "The values with spin–orbit coupling rest on a further run, with no atom moved. All the others leave it out.", "The hull is built from a list of measured and predicted phases of these elements, in the same method. Most of those were relaxed by a learned potential and then loosely by DFT, which in a few left the potential's cell as it was.", "Without spin–orbit coupling, which lowers free atoms of Tl, Pb, Bi and Po, the cohesive energy is too high.", "The states at the Fermi level are averaged over about 0.1 eV.", "A label such as Ba1 counts that element's sites, in the structure's order.", "The formation energy is relative to bcc Ba, fcc Pb and solid I₂.", "Our list of phases has no other structure of this formula, so none was compared."], "values": {"formation_energy_eV_per_atom": -1.512, "energy_above_hull_meV_per_atom": 0, "cohesive_energy_eV_per_atom": 3.52, "band_gap_eV": 0.0, "states_at_fermi_level_per_eV_per_atom": 0.44, "unenhanced_sommerfeld_coefficient_mJ_per_K2_per_mol_of_atoms": 1.04, "density_g_per_cm3": 5.37, "volume_Å3_per_atom": 43.34, "magnetic_order": "none", "formation_energy_with_spin_orbit_eV_per_atom": -1.509, "band_gap_with_spin_orbit_eV": 0.0, "states_at_fermi_level_with_spin_orbit_per_eV_per_atom": 0.45, "dimensions_of_bonding": 3, "is_polar": false, "nearest_neighbours_Å": {"Ba–Pb": 3.38, "Ba–I": 3.51}, "neighbours": {"Ba1": "2 Pb at 3.50 Å and 4 I at 3.57 Å", "Ba2": "1 Pb at 3.38 Å and 5 I at 3.51 to 3.59 Å", "Pb": "6 Ba (4 at 3.38 and 2 at 3.50 Å) [octahedron]", "I": "6 Ba at 3.51 to 3.59 Å"}, "lowest_mixture_of_other_formulas": [{"formula": "Ba6PbI5", "space_group": "C2/m", "share_of_atoms": 0.6, "formation_energy_eV_per_atom": -1.523, "structure_is_from": "Alexandria"}, {"formula": "Ba4PbI3", "space_group": "P2/c", "share_of_atoms": 0.4, "formation_energy_eV_per_atom": -1.477, "structure_is_from": "Alexandria"}], "energy_above_that_mixture_meV_per_atom": -7}, "structure": {"cell": {"a": 11.126, "c": 7.003}, "sites": [["Ba", "2a", 0, 0, 0], ["Ba", "8h", 0.2135, 0.3995, 0], ["Pb", "2b", 0, 0, 0.5], ["I", "8h", 0.0951, 0.6937, 0]], "relaxed_in": "r²SCAN+rVV10", "before_relaxation": {"source": "a calculated one from the Alexandria database", "space_group": "I4/m", "cell": {"a": 11.311, "c": 7.092}, "sites": [["Ba", "2a", 0, 0, 0], ["Ba", "8h", 0.2151, 0.3997, 0], ["Pb", "2b", 0, 0, 0.5], ["I", "8h", 0.0953, 0.6935, 0]]}}, "notes_on_the_results": {"notes": ["Through its 4 I, Ba1 shares edges with 4 Ba, and corners with 12 Ba (Ba–I–Ba 87 to 175°). Through its 5 I, Ba2 shares edges with 8 Ba, and corners with 9 Ba (Ba–I–Ba 85 to 180°). That count leaves out Pb.", "The relaxed crystal is itself among the listed phases, one from Alexandria.", "No moments survive from a start with parallel spins."], "on_the_method": {"known_error": "On compounds with a large volume per atom in our tests, it missed measured formation enthalpies by 0.06 eV per atom and volumes by 1.7% on average. Its competing phases and elements may have used any of our builds. Put on one zero, their energies agreed within 0.13 meV per atom in nine of ten, but about one magnetic run in fifty ended in another state."}}, "run_times": {"relaxation_and_ground_state": ["The learned potential PET-MAD, first guess at the structure, which DFT may not use (10 atoms): 13 s on 4 vCPUs (AMD EPYC).", "r²SCAN+rVV10 single point, 2 runs (10 atoms): 30 s (96 k-points, light settings) and 45 s (24 k-points, spin-polarised) on 4 vCPUs (Intel Xeon).", "r²SCAN+rVV10 single point (10 atoms, 96 k-points, spin-polarised, light settings): 12 s on 16 vCPUs (Intel Xeon).", "r²SCAN+rVV10 relaxation, 2 runs (10 atoms): 16 s (256 k-points, 3 steps) and 27 s (96 k-points, 5 steps) on 16 vCPUs (Intel Xeon).", "r²SCAN+rVV10 single point with band energies (10 atoms, 108 k-points, bands at 91 k-points): 24 s on 16 vCPUs (Intel Xeon).", "r²SCAN+rVV10 single point with density of states (10 atoms, 45 k-points, 360-point k-mesh for the density of states): 12 s on 16 vCPUs (Intel Xeon).", "r²SCAN+rVV10+SOC single point with density of states (10 atoms, 45 k-points, 360-point k-mesh for the density of states): 55 s on 16 vCPUs (Intel Xeon).", "Together these used 45 vCPU-minutes."]}}